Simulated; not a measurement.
{"material": "amorphous B₃₁H₃₀Si₂₆N₁₃ at 1.733 g/cm³", "family": "covalent amorphous films", "design": {"base": "B", "second": "Si", "second_percent": 26, "third": "H", "third_percent": 30, "fourth": "N", "fourth_percent": 13, "packing": 75}, "nominal_atomic_percent": {"B": 31.0, "H": 30.0, "N": 13.0, "Si": 26.0}, "method": "Learned potentials (NEPs) cooled 6 melts of about 127 atoms (starting temperature 2600 to 3100 K) at 5.7 to 26 K/ps, at the design's density. Of several coolings of each, the amorphous one of lowest energy was annealed by the learned potential PET-MAD. The amorphous ones were 6 from NEP89. r²SCAN+rVV10 then relaxed each glass's atoms at 0 K. Springs hindered gas molecules from forming while it was hot, and where there is Si they also hinder any O from bonding to C or H. The density is an input. So fast a quench leaves far more dangling bonds than a real film has, and the composition may really crystallise or unmix. VASP then calculated the cells in r²SCAN+rVV10 at one k-point, without spin. A cell counts as relaxed if no force is over 0.15 eV/Å. A learned potential proposes how the ions follow a strain or a field, and directions in which it slides are pinned. That can leave one cell's modulus a fifth too high. The moduli are Voigt's averages, an upper bound. Neighbours are counted within 0.4 Å of the sum of their covalent radii but not across four-membered rings, and their means are over the atoms other than hydrogen. The mean bond length averages each kind of bond's median, and leaves out bonds to hydrogen. The formation energy is from the elements' crystals and molecules, whose runs had their own cutoff and k-meshes, with no correction. The electrons' responses are plain r²SCAN's. The spectrum is of independent electrons on a finer mesh, with the empty bands raised by HSE06's shift. The index is at 633 nm, from ε∞ in a finite field, with that spectrum's dispersion. A defect's absorption can pull a cell's index below √ε∞.", "check_against_measurements": {"summary": "Against measurements on deposited films, at their measured densities, this method's mean error, and its root-mean-square error in a change, were: Young's modulus 15% high and 31% (9 cases, and 4 with no value); index 31% high and 76% (10 cases, and 7 with no value); dielectric constant κ 4% low and 23% (13 cases, and 1 with no value). Over amorphous materials of all sorts, they were 1% high and 2% for 50 bond lengths, and 1% high and 13% for 53 coordination numbers. The index did no better than predicting no change. No formation energy or thermal conductivity was compared.", "properties": {"Young's modulus": {"bar": "missed, with an error in a change of 31%, against a bar of 22% and 143% for predicting no change", "least_change_taken_as_resolved": "37%"}, "dielectric constant κ": {"bar": "missed, with an error in a change of 23%, against a bar of 15% and 40% for predicting no change", "least_change_taken_as_resolved": "27%"}, "mean bond length": {"bar": "missed, with an error in a change of 2.7% among films, against a bar of 2% and 22% for predicting no change", "least_change_taken_as_resolved": "4%"}, "mean coordination number": {"bar": "missed, with an error in a change of 13% (15% among films), against a bar of 10% and 69% for predicting no change", "least_change_taken_as_resolved": "17%"}}, "failed": {"refractive index": "an error in a change of 76%, against a bar of 3.5% and 18% for predicting no change"}}, "caution": "Some of these results are doubtful; see the notes after them.", "density_g_per_cm3": {"mean": 1.733, "standard_error": 0.0, "cells": 6}, "youngs_modulus_gpa": {"mean": 65.232, "standard_error": 2.724, "cells": 6}, "refractive_index": {"mean": 2.643, "standard_error": 0.174, "cells": 2}, "static_dielectric_constant": {"mean": 8.737, "standard_error": 0.159, "cells": 2}, "mean_coordination": {"mean": 4.265, "standard_error": 0.032, "cells": 6}, "mean_bond_length_angstrom": {"mean": 1.895, "standard_error": 0.005, "cells": 6}, "formation_energy_ev_per_atom": {"mean": -0.157, "standard_error": 0.014, "cells": 6}, "pressure_gpa": {"mean": -0.746, "standard_error": 0.302, "cells": 6}, "reuss_lower_bound_on_youngs_modulus_gpa": 55.473, "neighbours": {"B": {"B": {"number": 3.229, "median_distance_angstrom": 1.777}, "H": {"number": 0.742, "median_distance_angstrom": 1.195}, "N": {"number": 0.737, "median_distance_angstrom": 1.454}, "Si": {"number": 0.339, "median_distance_angstrom": 2.044}}, "H": {"B": {"number": 0.764, "median_distance_angstrom": 1.195}, "N": {"number": 0.07, "median_distance_angstrom": 1.024}, "Si": {"number": 0.236, "median_distance_angstrom": 1.494}}, "N": {"B": {"number": 1.758, "median_distance_angstrom": 1.454}, "H": {"number": 0.162, "median_distance_angstrom": 1.024}, "Si": {"number": 1.162, "median_distance_angstrom": 1.76}}, "Si": {"B": {"number": 0.404, "median_distance_angstrom": 2.044}, "H": {"number": 0.273, "median_distance_angstrom": 1.494}, "N": {"number": 0.581, "median_distance_angstrom": 1.76}, "Si": {"number": 2.667, "median_distance_angstrom": 2.37}}}, "notes_on_the_results": {"known_limit": "A later test found that the cells of amorphous B₃₁H₃₀Si₂₆N₁₃ at 1.733 g/cm³ (a packing of 75) have partly unmixed. On average, Si is 47% of the atoms in a cell's richer half and 10% in the other, where a random mix would give about 32% and 20%. The means over the cells may therefore depend on their size, and needn't be a uniform film's. ", "remarks": ["Cell 2 gave no response to a field. Its ε∞ was very uneven or far too large, as a level in the gap can make it, and is left out.", "Cell 4 gave no response to a field. Its ε∞ was very uneven or far too large, as a level in the gap can make it, and is left out.", "HSE06's highest filled and lowest empty levels at Γ, which may be a defect's, lie 0.82, 0.75, 1.09, 0.60 eV apart in the cells. It puts the six levels on each side of the gap 0.47 eV further apart, on average, than r²SCAN does.", "The cells' own indices are 2.465, 2.814.", "These cells' mean spectrum absorbs at the index's wavelength (α is about 100,000 cm⁻¹), so that figure is the real part."]}, "run_times": ["melt and quenches on learned NEPs in LAMMPS, and an anneal on PET-MAD-S 1.6, 6 runs (127 atoms): 6,360 to 8,201 s each on 4 vCPUs (AMD EPYC).", "r²SCAN+rVV10 relaxation in VASP, 6 runs (127 atoms): 679 to 1,544 s each on 16 vCPUs (AMD EPYC, Intel Xeon).", "r²SCAN response to a field in VASP, 4 runs (127 atoms): 794 to 2,305 s each on 16 vCPUs (AMD EPYC, Intel Xeon).", "r²SCAN+rVV10 force constants in VASP, 3 runs (127 atoms): 676 to 980 s each on 16 vCPUs (AMD EPYC, Intel Xeon).", "r²SCAN+rVV10 elastic constants in VASP, 6 runs (127 atoms): 693 to 1,803 s each on 16 vCPUs (AMD EPYC, Intel Xeon).", "HSE06 levels in VASP, 4 runs (127 atoms): 98 to 156 s each on 16 vCPUs (AMD EPYC, Intel Xeon).", "r²SCAN optical spectrum in VASP, 4 runs (127 atoms): 503 to 842 s each on 16 vCPUs (AMD EPYC).", "r²SCAN+rVV10 force constants in VASP, with no result: 645 s on 16 vCPUs (AMD EPYC)."]}